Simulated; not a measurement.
{"formula": "C12H17NS2", "space_group": "P2_1", "property": "refractive index and optical absorption", "method": {"name": "r²SCAN+rVV10 by independent particles, moved to HSE06's gap, without excitons, local fields, phonons or spin–orbit coupling", "program": "dft", "known_error": "In our tests on three crystals of molecules or rare-gas atoms the refractive index was 6 to 9% too high, partly because their relaxed cells are denser than the measured ones."}, "notes": ["Local fields, which are strong in a molecule or a molecular ion, would lower the index most along its bonds, and can halve the birefringence.", "The onsets rest on HSE06's gap, which is too narrow in such crystals, and leave out excitons, which lower a real edge and so take back much of that error, or reverse it. In our two tests, that gap lay 0.3 and 0.4 eV above the measured edge of absorption.", "Coordinates of k are in the reciprocal axes of the conventional cell.", "The remaining notes are on the crystal's structure and ground state.", "In a crystal of molecules, the gap in r²SCAN+rVV10 was typically 35 to 45% narrower than by G₀W₀ in our tests."], "structure": {"cell": {"a": 8.618, "b": 5.507, "c": 12.647, "beta": 106.24}, "sites": [["C", "2a", 0.0097, 0, 0.3556], ["C", "2a", 0.0046, 0.3124, 0.7364], ["C", "2a", 0.1479, 0.4546, 0.9596], ["C", "2a", 0.2373, 0.4011, 0.5932], ["C", "2a", 0.2522, 0.7902, 0.8625], ["C", "2a", 0.2741, 0.5633, 0.9133], ["C", "2a", 0.3184, 0.6114, 0.5503], ["C", "2a", 0.3573, 0.8708, 0.8046], ["C", "2a", 0.4112, 0.4294, 0.9123], ["C", "2a", 0.4182, 0.3004, 0.2814], ["C", "2a", 0.4827, 0.0112, 0.1447], ["C", "2a", 0.4881, 0.7295, 0.797], ["H", "2a", 0.0121, 0.2552, 0.5275], ["H", "2a", 0.0495, 0.6686, 0.6795], ["H", "2a", 0.073, 0.656, 0.2944], ["H", "2a", 0.1376, 0.0426, 0.3923], ["H", "2a", 0.1284, 0.2465, 0.7659], ["H", "2a", 0.1228, 0.567, 0.0244], ["H", "2a", 0.1466, 0.897, 0.8635], ["H", "2a", 0.1854, 0.2749, 0.9939], ["H", "2a", 0.2752, 0.2321, 0.5624], ["H", "2a", 0.2839, 0.3973, 0.683], ["H", "2a", 0.2795, 0.7869, 0.5744], ["H", "2a", 0.2876, 0.6075, 0.4604], ["H", "2a", 0.2878, 0.2809, 0.245], ["H", "2a", 0.3361, 0.0428, 0.7613], ["H", "2a", 0.3809, 0.8988, 0.1485], ["H", "2a", 0.4324, 0.2557, 0.954], ["H", "2a", 0.4446, 0.4876, 0.3097], ["N", "2a", 0.0604, 0.419, 0.5579], ["S", "2a", 0.0495, 0.932, 0.1441], ["S", "2a", 0.4618, 0.097, 0.4013]], "relaxed_in": "r²SCAN+rVV10", "starting_structure": "a measured one from the Crystallography Open Database"}, "values": {"refractive_index_at_long_wavelengths": 1.78, "electronic_permittivity": 3.18, "refractive_index_at_589_nm": 1.82, "refractive_index_at_589_nm_by_polarisation": {"at 42° from c": 1.76, "along b": 1.78, "at 26° from a": 1.92}, "birefringence_at_long_wavelengths": 0.139, "birefringence_at_589_nm": 0.162, "abbe_number": 28, "onset_of_direct_absorption_at_1_per_μm_eV": 4.21, "onset_above_band_gap_eV": 0.28, "onset_of_direct_absorption_at_10_per_μm_eV": 4.71, "direct_absorption_at_589_nm_per_μm": 0, "efficiency_of_an_ideal_solar_cell_0.5_μm_thick_by_direct_absorption_percent": 0.0}, "ground_state": {"method": "r²SCAN+rVV10", "program": "dft", "energy_above_hull_meV_per_atom": 135, "magnetic_order": "none"}, "notes_on_the_results": {"notes": ["Every transition is moved up by 0.92 eV, which makes the least direct gap 3.92 eV, as in HSE06. That is also its band gap.", "The transition across r²SCAN+rVV10's least direct gap, at the zone-boundary point k = (0.5, 0, −0.5), is forbidden or nearly so: its Kane energy 2|p|²/m is under 0.01 eV. The first transition at that point whose mean Kane energy is 1 eV or more lies 1.49 eV higher.", "Some polarisation reaches 1 per μm at 3.98 eV, and at 4.46 eV all of them do, a spread of 0.48 eV. The first polarisation lies along b and the last at 36° from a, 90° apart. In between, the strongest absorption falls back to 0.57 per μm, at 4.10 eV.", "Up to 11 eV, the mean ε₂, smoothed by 0.1 eV, has peaks of 4.1 at 5.9 eV and 1.6 at 7.0 eV."]}, "run_times": {"this_property": ["HSE06 single point with band energies (64 atoms, 18 k-points, bands at 6 k-points): 26 s on 32 vCPUs (Intel Xeon).", "r²SCAN+rVV10 single point with independent-particle optics (64 atoms, 36 k-points, 18-point k-mesh for the optics, 228 bands, k·p interpolation between the k-points): 30 s on 16 vCPUs (AMD EPYC).", "r²SCAN+rVV10 single point with independent-particle optics (64 atoms, 36 k-points, 1 k-point for the optics, 87 empty bands): 51 s on 16 vCPUs (Intel Xeon).", "Together these used 35 vCPU-minutes."]}}